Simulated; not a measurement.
{"material": "AlN with Sr on 4.17% of the cation sites and Zr on 4.17% of the cation sites, stress-free", "wanted": "its permittivity, stiffness and piezoelectric constants", "series": ["AlN with 2 X on cation sites and 2 Zr on cation sites, in a cell of 48 formula units, stress-free: the element X changes", "AlN with 2 Sr on cation sites and 2 X on cation sites, in a cell of 48 formula units, stress-free: the element X changes", "AlN with n Sr on cation sites and n Zr on cation sites, in a cell of 48 formula units, stress-free: the number n changes"], "method": "Plane-wave PAW DFT in our DFT code, at 0 K, in a neutral periodic cell of 48 formula units, Al44Sr2Zr2N48, with a smooth cutoff centred at 570 eV (510 in HSE06). Structures were searched with the learned potential PET-MAD, and relaxed on the forces of r²SCAN+rVV10. The cations are in one fixed quasi-random arrangement. The cell's a and c are relaxed, and it keeps its hexagonal shape. Values in r²SCAN, PBEsol, LDA and HSE06 are each relaxed again in that functional, on its own lattice. Gaps are between the last filled and the first empty level on four k-points that include Γ, after a search for lower electronic states. Optical permittivities and Born charges are by perturbation theory, on k-points that our DFT code refines. The ions' harmonic response, the stiffness and the Berry phases are by finite differences on the k-point (¼, ¼, ¼), and in HSE06 on those four points.", "definitions": "Permittivities are relative and at fixed strain, stiffnesses are at fixed field, and piezoelectric constants are the proper ones. All are those of one domain, with no part from moving walls, hopping defects or a change of phase. Axis 3 is c, from a cation to the anion that it bonds along c, and the tensors are averaged about it. d33f = e33/C33 and e31f = e31 − e33·C13/C33 are a clamped film's, kt² = e33²/(e33² + ε₀·ε33·C33), and the sound speed is the longitudinal one at open circuit. The effective polar frequency is that at which one vibration with all the Born charges' strength would give the ions' part of the permittivity. The shifts are means along axis 3, for a field or a strain along it, and linearity is tested only there. Coordinations are Hoppe's effective ones.", "known_errors": ["Mean errors of r²SCAN+rVV10 against measurements at room temperature, with marks that were set beforehand: undoped wurtzites' stiffness, 5% on 15 values (mark 10%); undoped wurtzites' piezoelectric constants, 17% on 6 values (mark 20%); undoped wurtzites' static permittivity, 8% on 5 values (mark 15%); AlScN's stiffness, 5% on 14 values (mark 10%) and 8% on 6 changes with doping (mark 50%); AlScN's piezoelectric constants e, 10% on 11 values (mark 20%) and 22% on 2 changes with doping (mark 50%); AlScN's piezoelectric constants d, 13% on 7 values (mark 30%); d33 in wurtzite alloys other than AlScN, 57% on 4 values (mark 30%), which misses; their gain in d33, 37% on 6 changes with doping (mark 50%); AlN alloys' coupling, 36% on 7 values (mark 30%) and 65% on 2 changes with doping (mark 50%), which misses; AlN alloys' sound speed, 6% on 5 values (mark 7%) and 20% on 3 changes with doping (mark 50%); AlN alloys' static permittivity, 19% on 8 values (mark 20%); wurtzites' optical permittivity, 12% on 11 values (mark 10%) and 37% on 5 changes with doping (mark 50%), which misses.", "For AlN and its alloys alone, the sizes were off by these amounts: static permittivity −35 to +15% (9 values); constants e −13 to +24% (14 values); constants d −22 to +28% (9 values); coupling −4 to +94% (7 values); stiffness −16 to +14% (19 values); optical permittivity −6 to −3% (3 values).", "Most alloys' measured values are films' or resonators', and laboratories differ by up to about half, so that error may not all be the method's. Strained films, GaN's piezoelectric constants and hosts other than AlN, GaN and ZnO weren't checked against measurements.", "Against denser k-meshes, in three alloys, the semilocal permittivities, stiffnesses and e33 moved by 0.2% at most, and the shears' e by under 2%.", "In 8 polar cells VASP, along our DFT code's patterns of shifts, differed on average by 12.6% in the ions' part of ε33, 1.2% in e33 and 0.3% in C33.", "In 12 nitride alloys, the standard deviation between two or three quasi-random arrangements was 0 to 8% in e33, 1 to 12% in d33f and 0 to 5% in ε33."], "phases": {"wurtzite": {"static_permittivity_33": {"r²SCAN+rVV10": 11.06, "r²SCAN": 11.12, "PBEsol": 11.7, "LDA": 11.43, "HSE06": 11.01}, "static_permittivity_11": {"r²SCAN+rVV10": 8.54, "r²SCAN": 8.55, "PBEsol": 9.08, "LDA": 8.9, "HSE06": 8.45}, "optical_permittivity_33": {"r²SCAN+rVV10": 4.68, "r²SCAN": 4.66, "PBEsol": 5.11, "LDA": 5.01, "HSE06": 4.55}, "optical_permittivity_11": {"r²SCAN+rVV10": 4.49, "r²SCAN": 4.47, "PBEsol": 4.88, "LDA": 4.8, "HSE06": 4.37}, "e33_C_per_m2": {"r²SCAN+rVV10": 1.69, "r²SCAN": 1.65, "PBEsol": 1.77, "LDA": 1.84, "HSE06": 1.71}, "e31_C_per_m2": {"r²SCAN+rVV10": -0.59, "r²SCAN": -0.57, "PBEsol": -0.62, "LDA": -0.65, "HSE06": -0.59}, "e15_C_per_m2": {"r²SCAN+rVV10": -0.36, "r²SCAN": -0.34, "PBEsol": -0.38, "LDA": -0.4, "HSE06": -0.36}, "d33_pm_per_V": {"r²SCAN+rVV10": 7.1, "r²SCAN": 6.8, "PBEsol": 8.3, "LDA": 8.3, "HSE06": 7.3}, "d31_pm_per_V": {"r²SCAN+rVV10": -2.8, "r²SCAN": -2.7, "PBEsol": -3.4, "LDA": -3.4, "HSE06": -2.9}, "d15_pm_per_V": {"r²SCAN+rVV10": -3.4, "r²SCAN": -3.2, "PBEsol": -3.9, "LDA": -4.0, "HSE06": -3.3}, "d33f_pm_per_V": {"r²SCAN+rVV10": 5.12, "r²SCAN": 5.01, "PBEsol": 5.84, "LDA": 5.79, "HSE06": 5.25}, "e31f_C_per_m2": {"r²SCAN+rVV10": -1.17, "r²SCAN": -1.12, "PBEsol": -1.28, "LDA": -1.34, "HSE06": -1.19}, "thickness_coupling_kt2_percent": {"r²SCAN+rVV10": 8.1, "r²SCAN": 7.7, "PBEsol": 9.1, "LDA": 9.5, "HSE06": 8.4}, "C33_GPa": {"r²SCAN+rVV10": 329, "r²SCAN": 329, "PBEsol": 303, "LDA": 317, "HSE06": 326}, "C11_GPa": {"r²SCAN+rVV10": 354, "r²SCAN": 353, "PBEsol": 330, "LDA": 345, "HSE06": 355}, "C12_GPa": {"r²SCAN+rVV10": 138, "r²SCAN": 136, "PBEsol": 134, "LDA": 142, "HSE06": 138}, "C13_GPa": {"r²SCAN+rVV10": 114, "r²SCAN": 111, "PBEsol": 112, "LDA": 119, "HSE06": 115}, "C44_GPa": {"r²SCAN+rVV10": 106, "r²SCAN": 107, "PBEsol": 97, "LDA": 101, "HSE06": 108}, "sound_speed_along_c_km_per_s": {"r²SCAN+rVV10": 10.09, "r²SCAN": 10.07, "PBEsol": 9.75, "LDA": 9.88, "HSE06": 10.05}, "gap_eV": {"r²SCAN+rVV10": 3.64, "r²SCAN": 3.65, "PBEsol": 3.07, "LDA": 3.15, "HSE06": 4.49}, "lattice_constants_A": {"r²SCAN+rVV10": [3.163, 5.025], "r²SCAN": [3.166, 5.032], "PBEsol": [3.17, 5.03], "LDA": [3.146, 4.989], "HSE06": [3.164, 5.019]}, "what_explains_them_in_r²SCAN+rVV10": {"c_over_a": 1.589, "mean_u": 0.3842, "least_and_most_buckling_of_a_column_A": [0.29, 0.67], "volume_per_cation_site_A3": 21.76, "density_g_per_cm3": 3.525, "by_element": {"Al": {"coordination": 4.0, "bond_A": 1.899, "bader_charge_e": 2.5, "born_charge_11_33_e": [2.56, 2.72], "shift_against_N_pm_per_MV_per_cm": 0.27, "shift_against_N_pm_per_percent_of_strain": 0.93}, "Sr": {"coordination": 4.0, "bond_A": 2.354, "bader_charge_e": 1.4, "born_charge_11_33_e": [2.33, 2.3], "shift_against_N_pm_per_MV_per_cm": 0.0, "shift_against_N_pm_per_percent_of_strain": 2.04}, "Zr": {"coordination": 4.0, "bond_A": 2.06, "bader_charge_e": 2.31, "born_charge_11_33_e": [3.79, 4.23], "shift_against_N_pm_per_MV_per_cm": 0.39, "shift_against_N_pm_per_percent_of_strain": 2.32}, "N": {"coordination": 3.8, "bond_A": 1.904, "bader_charge_e": -2.44, "born_charge_11_33_e": [-2.6, -2.76]}}, "largest_shear_stress_that_the_held_shape_leaves_GPa": 0.9, "effective_polar_frequency_11_33_per_cm": [634, 537], "ions'_part_of_the_permittivity_33": {"linear": 6.38, "between fields of ±1 MV/cm": 6.38}, "with_the_ions_clamped": {"e33_C_per_m2": -0.47, "C33_GPa": 436}, "ions'_part_of_e33_C_per_m2": {"linear": 2.15, "between strains of ±0.5%": 2.16}}}}, "changes": {"from": "AlN, stress-free", "the wurtzite phase's static permittivity along c": {"r²SCAN+rVV10": 1.91, "r²SCAN": 1.95, "PBEsol": 1.91, "LDA": 1.9, "HSE06": 1.86, "methods_agree_on_the_sign": "yes"}, "the wurtzite phase's e33, in C/m²": {"r²SCAN+rVV10": 0.18, "r²SCAN": 0.19, "PBEsol": 0.18, "LDA": 0.2, "HSE06": 0.18, "methods_agree_on_the_sign": "yes"}, "the wurtzite phase's d33 with its plane clamped, in pm/V": {"r²SCAN+rVV10": 1.2, "r²SCAN": 1.2, "PBEsol": 1.36, "LDA": 1.36, "HSE06": 1.23, "methods_agree_on_the_sign": "yes"}, "the wurtzite phase's thickness coupling kt², in %": {"r²SCAN+rVV10": 1.3, "r²SCAN": 1.3, "PBEsol": 1.5, "LDA": 1.6, "HSE06": 1.3, "methods_agree_on_the_sign": "yes"}, "the wurtzite phase's C33, in GPa": {"r²SCAN+rVV10": -55, "r²SCAN": -55, "PBEsol": -51, "LDA": -54, "HSE06": -55, "methods_agree_on_the_sign": "yes"}}, "r²SCAN+rVV10_structure_of_the_wurtzite_phase": {"cell_A": [[9.488, 0.0, 0.0], [0.0, 10.955, 0.0], [0.0, 0.0, 10.049]], "fractional_positions": {"Al": "0.9982 0.0026 0.0011; 0.1648 0.2516 0.9976; 0.0006 0.1671 0.2495; 0.1556 0.4136 0.2470; 0.9975 0.9978 0.4993; 0.1598 0.2540 0.4990; 0.9992 0.1669 0.7488; 0.1603 0.4185 0.7503; 0.9984 0.5004 0.9984; 0.1637 0.7486 0.0005; 0.0041 0.6662 0.2518; 0.1610 0.9167 0.2458; 0.9904 0.4996 0.5047; 0.1581 0.7532 0.5009; 0.0000 0.6654 0.7500; 0.1604 0.9155 0.7612; 0.3320 0.0001 0.9928; 0.5022 0.2458 0.0114; 0.3295 0.1739 0.2451; 0.5056 0.4101 0.2337; 0.5056 0.2476 0.4911; 0.3322 0.1596 0.7574; 0.3293 0.5023 0.0155; 0.4966 0.7494 0.9935; 0.3265 0.6760 0.2494; 0.5018 0.9207 0.2427; 0.5067 0.7523 0.5059; 0.3253 0.6714 0.7484; 0.5017 0.9151 0.7606; 0.6698 0.0006 0.9993; 0.8329 0.2487 0.9983; 0.6714 0.1625 0.2507; 0.8391 0.4111 0.2528; 0.6741 0.9943 0.4982; 0.8334 0.2464 0.5001; 0.6651 0.1567 0.7445; 0.8366 0.4160 0.7508; 0.6720 0.4991 0.0069; 0.8385 0.7538 0.9951; 0.8390 0.9228 0.2518; 0.6799 0.4979 0.5040; 0.8386 0.7528 0.5061; 0.6737 0.6688 0.7506; 0.8366 0.9178 0.7503", "Sr": "0.3392 0.0078 0.5012; 0.4960 0.4091 0.7592", "Zr": "0.3297 0.4972 0.4770; 0.6671 0.6744 0.2494", "N": "0.9990 0.0051 0.1884; 0.1612 0.2523 0.1846; 0.9996 0.1641 0.4412; 0.1400 0.4139 0.4339; 0.0009 0.0017 0.6915; 0.1675 0.2504 0.6923; 0.9996 0.1676 0.9385; 0.1682 0.4192 0.9428; 0.9968 0.5018 0.1880; 0.1635 0.7489 0.1881; 0.9965 0.6621 0.4427; 0.1381 0.9043 0.4281; 0.9983 0.4990 0.6939; 0.1611 0.7545 0.6922; 0.9996 0.6654 0.9396; 0.1600 0.9142 0.9509; 0.3310 0.0031 0.1941; 0.5055 0.2413 0.1962; 0.3287 0.2112 0.4238; 0.5234 0.4144 0.4378; 0.3294 0.9921 0.7374; 0.4959 0.2106 0.6722; 0.3344 0.1724 0.9473; 0.4989 0.4182 0.9966; 0.3277 0.5028 0.2122; 0.4851 0.7547 0.1805; 0.3342 0.6847 0.4380; 0.5352 0.8987 0.4232; 0.3012 0.5161 0.6759; 0.4999 0.7487 0.6966; 0.3307 0.6643 0.9406; 0.5049 0.9155 0.9489; 0.6721 0.9994 0.1870; 0.8346 0.2484 0.1895; 0.6718 0.1602 0.4386; 0.8358 0.4111 0.4406; 0.6687 0.9910 0.6907; 0.8307 0.2484 0.6910; 0.6653 0.1671 0.9378; 0.8330 0.4151 0.9417; 0.6770 0.4948 0.1958; 0.8484 0.7589 0.1864; 0.6725 0.6645 0.4533; 0.8366 0.9148 0.4412; 0.6946 0.5129 0.6863; 0.8381 0.7538 0.6950; 0.6688 0.6665 0.9477; 0.8348 0.9186 0.9395"}}, "run_times": ["one phase's search with PET-MAD, and its r²SCAN+rVV10 relaxations in our DFT code, 2 runs (96 atoms): 212 to 253 s each on 8 vCPUs (Intel Xeon).", "r²SCAN+rVV10 relaxations and responses to fields and strains, for 1 phase, in our DFT code (96 atoms): 469 s on 16 vCPUs (AMD EPYC).", "the phases relaxed again in r²SCAN, in our DFT code, with steps from PET-MAD (96 atoms): 55 s on 8 vCPUs (Intel Xeon).", "r²SCAN relaxations and responses to fields and strains, for 1 phase, in our DFT code (96 atoms): 639 s on 16 vCPUs (Intel Xeon).", "the phases relaxed again in PBEsol, in our DFT code, with steps from PET-MAD (96 atoms): 39 s on 8 vCPUs (Intel Xeon).", "PBEsol relaxations and responses to fields and strains, for 1 phase, in our DFT code (96 atoms): 749 s on 16 vCPUs (AMD EPYC).", "the phases relaxed again in LDA, in our DFT code, with steps from PET-MAD (96 atoms): 34 s on 8 vCPUs (Intel Xeon).", "LDA relaxations and responses to fields and strains, for 1 phase, in our DFT code (96 atoms): 249 s on 16 vCPUs (Intel Xeon).", "HSE06 relaxations and responses to fields and strains, for 1 phase, in our DFT code (96 atoms): 5,644 s on 16 vCPUs (Intel Xeon 6975P-C)."]}